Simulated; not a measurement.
{"title": "Next cycle's ligand exchange, on α-cristobalite SiO₂(101) with 4.9 single silanols per nm²: first MgCp₂ binds at O–H and loses Cp as CpH; then H₂O replaces the grafted group's Cp with OH, releasing CpH; and in this step GaMe₃ binds at the grafted group's O–H and loses Me as CH₄", "sort": "next cycle's ligand exchange", "process": "Steps of this sort occur in a precursor's half-cycle of atomic layer deposition. These molecules and this surface are one of many combinations that were calculated for comparison, and need not be a working process.", "equation": "Mg–O–H* + GaMe₃ → Mg–O–GaMe₂* + CH₄", "notation": "A star marks what is bound to the surface. The atoms before a grafted atom count the surface's hydrogens that its ligands have taken, and it may be bonded to more. Cp is cyclopentadienyl and Me is methyl.", "surface": "α-cristobalite SiO₂(101) with 4.9 single silanols per nm², carrying the product of O–H* + MgCp₂ → O–Mg(C₅H₅)* + CpH, and then of O–Mg(C₅H₅)* + H₂O → O–Mg(OH)* + CpH. Its Mg atom is bonded to two O and one OH of the face's own", "molecules": ["MgCp₂, bis(cyclopentadienyl)magnesium", "H₂O, water", "GaMe₃, trimethylgallium (TMGa)", "CH₄, methane"], "series": [{"series": "on α-cristobalite SiO₂(101) with 4.9 single silanols per nm²: first MgCp₂ binds at O–H and loses Cp as CpH; then H₂O replaces the grafted group's Cp with OH, releasing CpH; and in this step MMe₃ binds at the grafted group's O–H and loses Me as CH₄", "what_changes": "the central atom M", "here": "Ga"}, {"series": "on α-cristobalite SiO₂(101) with 4.9 single silanols per nm², at a grafted M–OH: GaMe₃ binds at O–H and loses Me as CH₄", "what_changes": "the hydroxide or amide that is grafted beneath", "here": "Mg(OH)"}], "method": {"slab": "The slab was cut from the bulk crystal, with two sheets of tetrahedra. Its lowest layers are held at the bulk's places, and their cut bonds are capped with H. Its top was annealed with the learned potential PET-MAD-S 1.6, and r²SCAN+rVV10 then chose among several forms. The cell has r²SCAN+rVV10's own lattice constants. For this record DFT relaxed all but the 40 held atoms of the slab's 114 (MgSi₃₂H₁₆O₆₅), in a periodic cell of 12.86 by 12.86 Å at 99° (1.63 nm²) that is 27.5 Å high. Any DFT that went into making the slab beforehand, as for its lattice constants, was done in our DFT code, another plane-wave PAW code.", "dft": "Plane-wave PAW DFT in VASP 6.6.1, with a cutoff of 500 eV, the Γ point alone, Gaussian smearing of 0.01 eV and a dipole correction. Each gas is one molecule in a box, at the same cutoff. The PAW datasets are VASP's C_GW_new, Ga_d, H_GW, Mg, O_GW_new and Si, whose projectors are applied in real space on slabs. Structures were converged on r²SCAN+rVV10's own forces, to 0.03 eV/Å unless a doubt says otherwise, by our optimiser, in which a learned potential only chooses the next point. Each energy is then a single point from a fresh start, with its total moment held at a whole number. Where a closed shell on a slab had orbitals that polarise easily, or a narrow gap, a start with opposed moments was tried too, and a triplet if that won, if the gap was narrow or, in r²SCAN+rVV10, if one atom had filled and empty levels close together. A molecule with a small gap was tried at other total moments. Other methods began from r²SCAN+rVV10's moments, and on a slab kept an open shell's total. The lowest state is given, and that search can miss a lower one. The values in HSE06-D3(BJ), rev-vdW-DF2 and RPBE are such single points on r²SCAN+rVV10's structures, and not those methods' own minima or saddles. RPBE has no dispersion term, so can put a state that dispersion binds, as it does a large adsorbed molecule, far too high. Short launches in RPBE start each run, seed its spins, and print the charges of r²SCAN+rVV10's orbitals, which they then hold still. Their energies and forces, of which VASP can warn, aren't used.", "search": "Paths were searched with the potential PET-MAD (PET-MAD-S 1.6, learned from r²SCAN without spin), with D3(BJ) added. From 2 choices of reacting atoms it relaxed 224 poses with the bonds half made, tried to climb from 32 of them to saddles, and drove the bonds from 20 other starts, and found 51 paths, repeats included. A second learned potential made 168 further searches for saddles and relaxed 200 poses of the adsorbed gas. 9 of the lowest paths were then tried in DFT. The record gives one that runs downhill from the gas if there is one, and otherwise the lowest, preferring those without side reactions. Each saddle has a negative curvature in DFT, and was followed down on both sides. A lower path, or another reaction altogether, may exist. Any barrier between the gas and the path's start wasn't searched for in DFT.", "zero_point_terms": "They are harmonic, from the vibrations of 16 atoms at and around the reacting bonds, with all the others held. Each is for r²SCAN+rVV10's own states, and needn't suit a method whose value is between others. DFT's are from central differences of 0.03 Å, which soften the turning of an X–H, so that a free H₂'s or HF's reads up to about 200i cm⁻¹. "}, "known_errors": ["This sort of step missed our check against measurements. Against 4 measured apparent activation energies, of silanes with silica's OH and of water with Al–CH₃, with zero-point terms added, r²SCAN+rVV10 was off by 0.27 eV on average (31% of their mean size), and too low in 2. On the same structures the error was 0.26 eV (30%) in HSE06-D3(BJ), 0.28 eV (33%) in rev-vdW-DF2, 0.48 eV (56%) in RPBE. Of 5 differences over 0.3 eV between those cases, r²SCAN+rVV10 had the right sign in 3, and was off by 0.45 eV (55%) on average. One reference was measured in supercritical CO₂, and one is our slope through two measured rates. No barrier of a metal precursor, or on a nitride, was checked. As a rough test of energies, one molecule's ligand exchanges in r²SCAN+rVV10 released this share of a whole cycle's measured heat, which includes the film's condensation: 72% for Al₂O₃. These checks, and any counts of repeated searches, are from calculations in our DFT code, another code. On our DFT code's structures for 81 cases, VASP's barriers and energies differed from that code's by a mean 0.016 eV in r²SCAN+rVV10 (1.4% of their mean size), by 0.009 eV or less in HSE06-D3(BJ) and RPBE (under 1%), and by 0.031 eV in rev-vdW-DF2 (3%). In the 38 quickest of 64 cases that were repeated whole, r²SCAN+rVV10's values differed by a median 0.013 eV (1%). But three of those searches ended with another path or site, and had values up to fourfold, or 1.5 eV, apart.", "In 97 random steps of this kind, searched with one potential, a second search with twice the tries found a path more than 0.1 eV lower, or one with no barrier, in 16, where barriers averaged 0.9 eV. Three slower ones hadn't ended, and neither search can find a mechanism that wasn't among its routes.", "In our DFT code, a finer k-mesh moved barriers and reaction energies by under 0.01 eV on average (under 1%), and by 0.17 eV at most.", "Energies are electronic ones, extrapolated to no smearing, with no zero-point, thermal or entropy terms and no spin–orbit coupling. They hold for this slab and coverage, and the slab's size wasn't varied for this case."], "doubts": ["Some of these results are doubtful; see the notes after them."], "reacting_bonds": {"site_and_mechanism": "at an OH bonded to one Mg, with that group's own hydrogen", "bonds_to_form": ["H114–C120", "Ga115–O113"], "bonds_to_break": ["O113–H114", "Ga115–C120"]}, "outcome": "One saddle was found on the path.", "values": [{"quantity": "barrier", "definition": "The energy of the saddle less that of the adsorbed complex. The path itself starts 0.43 eV above the latter, and no barrier between those two was calculated.", "eV": {"r²SCAN+rVV10": 1.32, "HSE06-D3(BJ)": 1.36, "rev-vdW-DF2": 1.16, "RPBE": 1.33}, "agreement": "The slab's 3 methods with dispersion span 0.20 eV, or 15% of r²SCAN+rVV10's value.", "zero_point_term_to_add_eV": {"r²SCAN+rVV10": -0.11}}, {"quantity": "saddle's energy from the gas", "definition": "The energy of the saddle less that of the reactants apart. It's negative where the saddle lies below the gas's level.", "eV": {"r²SCAN+rVV10": 0.01, "HSE06-D3(BJ)": 0.08, "rev-vdW-DF2": 0.11, "RPBE": 0.9}, "agreement": "The slab's 3 methods with dispersion agree on the sign, and span 0.10 eV.", "zero_point_term_to_add_eV": {"r²SCAN+rVV10": -0.04}}, {"quantity": "reverse barrier", "definition": "The energy of the saddle less that of the path's end.", "eV": {"r²SCAN+rVV10": 1.36, "HSE06-D3(BJ)": 1.38, "rev-vdW-DF2": 1.37, "RPBE": 1.48}, "agreement": "The slab's 3 methods with dispersion span 0.02 eV, or 1% of r²SCAN+rVV10's value.", "zero_point_term_to_add_eV": {"r²SCAN+rVV10": -0.1}}, {"quantity": "adsorption energy", "definition": "The energy of the adsorbed complex less that of the reactants apart. It's negative where the gas binds, before it reacts. Only places near the reacting sites were searched.", "eV": {"r²SCAN+rVV10": -1.31, "HSE06-D3(BJ)": -1.28, "rev-vdW-DF2": -1.05, "RPBE": -0.43}, "agreement": "The slab's 3 methods with dispersion agree on the sign, and span 0.26 eV, or 20% of r²SCAN+rVV10's value. RPBE, without dispersion, has the same sign as r²SCAN+rVV10.", "zero_point_term_to_add_eV": {"r²SCAN+rVV10": 0.07}}, {"quantity": "reaction energy", "definition": "The energy of the products apart less that of the reactants apart. It's negative where the step releases energy. The surface after was relaxed from this path's end, and may not be in its lowest form.", "eV": {"r²SCAN+rVV10": -1.24, "HSE06-D3(BJ)": -1.2, "rev-vdW-DF2": -1.18, "RPBE": -0.65}, "agreement": "The slab's 3 methods with dispersion agree on the sign, and span 0.06 eV, or 5% of r²SCAN+rVV10's value. RPBE, without dispersion, has the same sign as r²SCAN+rVV10.", "zero_point_term_to_add_eV": {"r²SCAN+rVV10": 0.05}}, {"quantity": "reaction energy to the lowest product found", "definition": "The same equation's energy, to the lowest product of a separate search over sites and conformers, which a learned potential proposed and DFT relaxed. No path to that product was calculated. This case's series take this value. Its route or site, before it relaxed: at an OH on Mg, relaxed from the form that InMe₃'s search found, with the protons on and beside the graft free to move. In it O104 is bonded to H108, Si81 and Mg112; O105 is bonded to Si82, Ga115 and Mg112; H108 is bonded to O104; H109 is bonded to O113; O113 is bonded to H109, Mg112 and Ga115; Ga115 is bonded to O113, C116, C124 and O105.", "eV": {"r²SCAN+rVV10": -2.64, "HSE06-D3(BJ)": -2.57, "rev-vdW-DF2": -2.41, "RPBE": -2.01}, "agreement": "The slab's 3 methods with dispersion agree on the sign, and span 0.23 eV, or 9% of r²SCAN+rVV10's value. RPBE, without dispersion, has the same sign as r²SCAN+rVV10."}, {"quantity": "reaction energy before anything leaves", "definition": "The energy of the path's end less that of the reactants apart.", "eV": {"r²SCAN+rVV10": -1.35, "HSE06-D3(BJ)": -1.3, "rev-vdW-DF2": -1.25, "RPBE": -0.58}, "agreement": "The slab's 3 methods with dispersion agree on the sign, and span 0.10 eV, or 7% of r²SCAN+rVV10's value. RPBE, without dispersion, has the same sign as r²SCAN+rVV10.", "zero_point_term_to_add_eV": {"r²SCAN+rVV10": 0.06}}, {"quantity": "desorption energy of what leaves", "definition": "The energy of the products apart less that of the path's end. It includes the surface's relaxation afterwards, and no barrier to it was searched for.", "eV": {"r²SCAN+rVV10": 0.11, "HSE06-D3(BJ)": 0.1, "rev-vdW-DF2": 0.08, "RPBE": -0.06}, "agreement": "The slab's 3 methods with dispersion agree on the sign, and span 0.03 eV, or 27% of r²SCAN+rVV10's value. RPBE, without dispersion, has the opposite sign to r²SCAN+rVV10.", "zero_point_term_to_add_eV": {"r²SCAN+rVV10": -0.02}}], "rate_constants": {"about": "log₁₀ of rates in s⁻¹ over one saddle at one site, by harmonic transition-state theory. Each takes its method's energies, and r²SCAN+rVV10's quantum vibrations of the atoms that the zero-point terms cover, with those under 50 cm⁻¹ raised to that. The spread is that of the methods with dispersion. It isn't the whole error, since tunnelling, other paths, anharmonic motion and the other atoms' entropy are left out. None is given where a barrier is too low for the theory, or from a molecule that the method binds by under 3kT. They haven't been checked against measurements, and aren't rates of growth or etching.", "tables": [{"of": "From the gas over the saddle. It's for a free site and an ideal gas at 1 Torr, and holds while adsorbed molecules mostly desorb again. None is given where they would mostly fill the site.", "rates": [{"celsius": 200, "log10_per_second": {"r²SCAN+rVV10": null, "HSE06-D3(BJ)": null, "rev-vdW-DF2": -0.9, "RPBE": -9.3}}, {"celsius": 300, "log10_per_second": {"r²SCAN+rVV10": 0.2, "HSE06-D3(BJ)": -0.5, "rev-vdW-DF2": -0.8, "RPBE": -7.7}, "spread_in_decades": 1.0}, {"celsius": 400, "log10_per_second": {"r²SCAN+rVV10": 0.2, "HSE06-D3(BJ)": -0.4, "rev-vdW-DF2": -0.6, "RPBE": -6.5}, "spread_in_decades": 0.8}]}, {"of": "From the adsorbed complex over the saddle. The molecule can desorb instead, so this doesn't rank gases by how readily they react.", "rates": [{"celsius": 100, "log10_per_second": {"r²SCAN+rVV10": -4.0, "HSE06-D3(BJ)": -4.5, "rev-vdW-DF2": -1.8, "RPBE": -4.1}, "spread_in_decades": 2.7}, {"celsius": 200, "log10_per_second": {"r²SCAN+rVV10": -0.5, "HSE06-D3(BJ)": -0.9, "rev-vdW-DF2": 1.2, "RPBE": -0.6}, "spread_in_decades": 2.1}, {"celsius": 300, "log10_per_second": {"r²SCAN+rVV10": 1.8, "HSE06-D3(BJ)": 1.4, "rev-vdW-DF2": 3.2, "RPBE": 1.7}, "spread_in_decades": 1.8}, {"celsius": 400, "log10_per_second": {"r²SCAN+rVV10": 3.4, "HSE06-D3(BJ)": 3.1, "rev-vdW-DF2": 4.6, "RPBE": 3.3}, "spread_in_decades": 1.5}]}]}, "notes": ["In the search for the lowest product the protons around the graft could move. So its bridging O usually keeps an H, with a neighbouring group having lost one instead, and the graft can gain a further bond to the surface. The equation shows neither.", "HSE06-D3(BJ)'s exact exchange is on VASP's coarser grid (PRECFOCK = Fast). "], "states": {"about": "All of these are r²SCAN+rVV10's, unless a key names another method. An atom's number is its place in the cell, and a bonded neighbour is any atom within about 1.3 times the sum of the covalent radii, which at a saddle can be a mere contact. Energies count from the surface before the step, with any arriving gas far away. An imaginary wavenumber is from DFT's curvature along a direction that the optimiser's model gave, so its size is roughly a lower limit. Stiff vibrations are the harmonic ones above 1300 cm⁻¹, of the atoms around the reacting bonds alone. A slab's gap and edges are those of the whole thin slab at its k-points, surface states and underside included, so they aren't the material's own. Where a molecule has no bound empty level, its LUMO is a state of its box. The dipole is the whole cell's, and is positive where its positive end is on top. Bader's charges are from VASP's smooth valence density, in basins that critic2 found, and in tests lay up to 0.23 e from those of our DFT code (about 6% of Si's, and 10% of H's). ", "in_order": [{"state": "the surface before the step", "is": "a minimum", "lengths_Å": {"O113–H114": 0.95}, "stiff_vibrations_per_cm": [3917], "bonded_neighbours_Å": {"O113": "H114 0.95, Mg112 1.84", "H114": "O113 0.95"}, "bader_charges_e": {"O113": -1.4, "H114": 0.62}, "gap_eV": {"r²SCAN+rVV10": 5.62, "HSE06-D3(BJ)": 6.67}, "band_edges_from_the_vacuum_eV": {"r²SCAN+rVV10": {"highest_filled": -7.2, "lowest_empty": -1.58}, "HSE06-D3(BJ)": {"highest_filled": -8.13, "lowest_empty": -1.46}}, "dipole_e_Å": -0.01}, {"state": "the arriving gas", "is": "a molecule of GaC₃H₉", "lengths_Å": {"Ga115–C120": 1.96}, "bonded_neighbours_Å": {"Ga115": "C116 1.96, C124 1.96, C120 1.96", "C120": "H122 1.09, H123 1.09, H121 1.10, Ga115 1.96"}, "bader_charges_e": {"Ga115": 1.25, "C120": -0.36}, "homo_lumo_gap_eV": {"r²SCAN+rVV10": 5.4, "HSE06-D3(BJ)": 6.14}}, {"state": "the adsorbed complex", "is": "a minimum off the path, the lowest that was found with the gas whole, which may lie at another site", "energy_eV": -1.31, "lengths_Å": {"Ga115–C120": 1.97, "Ga115–O113": 2.01, "C124–H109": 1.94}, "bonded_neighbours_Å": {"H109": "O105 0.99", "O113": "H114 0.96, Mg112 1.90, Ga115 2.01", "Ga115": "C120 1.97, C116 2.00, C124 2.02, O113 2.01", "C120": "H121 1.09, H122 1.09, H123 1.10, Ga115 1.97", "C124": "H125 1.10, H127 1.10, H126 1.10, Ga115 2.02"}, "bader_charges_e": {"H109": 0.67, "O113": -1.37, "Ga115": 1.38, "C120": -0.3, "C124": -0.46, "sum over the atoms from the gas": -0.03}, "gap_eV": {"r²SCAN+rVV10": 4.33, "HSE06-D3(BJ)": 5.08}, "dipole_e_Å": -0.29, "other_bonds_since_the_reactants": "O105–Mg112 formed"}, {"state": "the path's start", "is": "a minimum", "energy_eV": -0.88, "lengths_Å": {"H114–C120": 3.01, "Ga115–O113": 2.12, "O113–H114": 0.96, "Ga115–C120": 1.98}}, {"state": "the saddle", "is": "a saddle", "energy_eV": 0.01, "lengths_Å": {"H114–C120": 1.43, "Ga115–O113": 1.99, "O113–H114": 1.23, "Ga115–C120": 2.23}, "angles_deg": {"O113–H114–C120": 164, "Ga115–C120–H114": 55, "H114–O113–Ga115": 64, "C120–Ga115–O113": 77}, "imaginary_wavenumber_per_cm": 1290, "bonded_neighbours_Å": {"O113": "H114 1.23, Mg112 1.87, Ga115 1.99", "H114": "O113 1.23, Ga115 1.83", "Ga115": "H114 1.83, C124 1.96, C116 1.96, C120 2.23, O113 1.99", "C120": "H121 1.09, H123 1.09, H122 1.10, Ga115 2.23"}, "bader_charges_e": {"O113": -1.39, "H114": 0.45, "Ga115": 1.4, "C120": -0.38}, "gap_eV": {"r²SCAN+rVV10": 4.37, "HSE06-D3(BJ)": 5.17}, "dipole_e_Å": -0.07}, {"state": "the path's end", "is": "a minimum", "energy_eV": -1.35, "lengths_Å": {"H114–C120": 1.09, "Ga115–O113": 1.81, "O113–H114": 2.68, "Ga115–C120": 3.28}, "bonded_neighbours_Å": {"O113": "Ga115 1.81, Mg112 1.86", "H114": "C120 1.09", "Ga115": "O113 1.81, C124 1.95, C116 1.96", "C120": "H121 1.09, H123 1.09, H122 1.09, H114 1.09"}, "bader_charges_e": {"O113": -1.39, "H114": -0.02, "Ga115": 1.41, "C120": 0.05}, "gap_eV": {"r²SCAN+rVV10": 4.76, "HSE06-D3(BJ)": 5.56}, "dipole_e_Å": 0.09}, {"state": "the surface after the step", "is": "a minimum", "lengths_Å": {"Ga115–O113": 1.8}, "bonded_neighbours_Å": {"O113": "Ga115 1.80, Mg112 1.86", "Ga115": "O113 1.80, C124 1.95, C116 1.95"}, "bader_charges_e": {"O113": -1.39, "Ga115": 1.41}, "gap_eV": {"r²SCAN+rVV10": 4.76, "HSE06-D3(BJ)": 5.56}, "band_edges_from_the_vacuum_eV": {"r²SCAN+rVV10": {"highest_filled": -6.34, "lowest_empty": -1.58}, "HSE06-D3(BJ)": {"highest_filled": -6.97, "lowest_empty": -1.4}}, "dipole_e_Å": 0.02}, {"state": "the leaving gas", "is": "a molecule of CH₄", "lengths_Å": {"H114–C120": 1.09}, "bonded_neighbours_Å": {"H114": "C120 1.09", "C120": "H114 1.09, H122 1.09, H121 1.09, H123 1.09"}, "bader_charges_e": {"H114": 0.02, "C120": 0.08}, "homo_lumo_gap_eV": {"r²SCAN+rVV10": 9.68, "HSE06-D3(BJ)": 10.15}}]}, "structures": {"about": "Positions in Å of the reacting groups and the atoms that hold them, with the vacuum along +z. The slab is periodic in its plane, so two bonded atoms may be printed a cell apart. The minima and saddles are r²SCAN+rVV10's.", "the path's start": "Mg112 2.83 12.30 14.51; O113 2.44 13.56 15.88; H114 1.85 13.29 16.59; Ga115 3.71 15.03 16.72; C116 5.13 14.86 15.34; H117 5.86 15.67 15.44; H118 4.71 14.97 14.33; H119 5.68 13.92 15.39; C120 3.98 14.20 18.50; H121 3.04 14.07 19.03; H122 4.62 14.83 19.13; H123 4.47 13.22 18.43; C124 2.55 16.63 16.62; H125 3.00 17.45 17.19; H126 2.42 16.99 15.59; H127 1.56 16.45 17.05", "the saddle": "Mg112 2.82 12.37 14.48; O113 2.90 13.93 15.51; H114 3.02 14.08 16.73; Ga115 4.26 15.28 16.09; C116 6.08 14.60 15.89; H117 6.70 14.94 16.72; H118 6.54 14.98 14.97; H119 6.11 13.51 15.86; C120 3.44 14.53 18.02; H121 2.46 14.85 18.39; H122 4.16 15.24 18.45; H123 3.69 13.56 18.45; C124 3.61 17.11 15.86; H125 3.72 17.66 16.80; H126 4.18 17.64 15.10; H127 2.55 17.13 15.59", "the path's end": "Mg112 2.80 12.42 14.48; O113 2.91 14.04 15.40; H114 3.06 14.33 18.06; Ga115 4.17 15.29 15.75; C116 6.00 14.62 15.91; H117 6.43 14.94 16.87; H118 6.63 15.05 15.12; H119 6.05 13.53 15.85; C120 3.57 14.75 18.93; H121 2.85 15.32 19.51; H122 4.38 15.41 18.61; H123 3.98 13.94 19.53; C124 3.53 17.13 15.90; H125 3.67 17.50 16.92; H126 4.10 17.78 15.23; H127 2.47 17.20 15.64"}, "notes_on_the_results": {"doubts": ["The path's start lies 0.43 eV above the adsorbed complex. No path up to it was converged, so a higher saddle may lie there. Or a much easier way may start from that complex.", "The prepared hydroxide is metastable. "]}, "run_times": ["search for the lowest product with the learned potential PET-MAD and D3(BJ), 3 runs (125 to 133 atoms): 727 to 984 s each on 16 vCPUs (AMD EPYC).", "first guesses at the step's saddles with the learned potential PET-MAD and D3(BJ), 3 runs (125 to 133 atoms): 456 to 649 s each on 16 vCPUs (AMD EPYC).", "relaxations with a learned potential, and not DFT, 4 runs (114 to 127 atoms): 28 to 51 s each on one shared H100.", "checks of the proposed structures with the learned potential PET-MAD and D3(BJ), 4 runs (125 to 133 atoms): 56 to 651 s each on 8 vCPUs (AMD EPYC, Intel Xeon).", "r²SCAN+rVV10 relaxation in VASP, with the learned potential PET-MAD choosing the steps (112 atoms): 765 s on 16 vCPUs (AMD EPYC).", "r²SCAN+rVV10 single point in VASP, after a rough start in RPBE, 26 runs (112 to 127 atoms): 220 to 919 s each on 32 vCPUs (AMD EPYC, Intel Xeon).", "r²SCAN+rVV10 relaxation of a molecule in VASP, with the learned potential PET-MAD choosing the steps, 6 runs (3 to 21 atoms): 84 to 1,974 s each on 8 vCPUs (AMD EPYC, Intel Xeon).", "r²SCAN+rVV10 single point of a molecule in VASP, after a rough start in RPBE, 5 runs (3 to 21 atoms): 86 to 241 s each on 8 vCPUs (AMD EPYC, Intel Xeon).", "r²SCAN+rVV10 relaxation in VASP, with the learned potential PET-MAD choosing the steps, 22 runs (114 to 127 atoms): 321 to 6,044 s each on 32 vCPUs (AMD EPYC, Intel Xeon).", "search for the step's paths with the learned potential PET-MAD and D3(BJ) (127 atoms): 3,301 s on 16 vCPUs (AMD EPYC).", "searches for saddles and their ends with a learned potential, and not DFT, 3 runs (127 atoms): 19 to 104 s each on one shared H100.", "turning groups about their bonds, with no energies: 3 s on 4 vCPUs (Intel Xeon).", "r²SCAN+rVV10 search for saddles and their ends in VASP, with the learned potential PET-MAD choosing the steps (127 atoms): 24,630 s on 32 vCPUs (AMD EPYC).", "relaxations with the learned potential PET-MAD and D3(BJ) (122 atoms): 267 s on 16 vCPUs (Intel Xeon).", "rev-vdW-DF2 single point in VASP, after a rough start in RPBE, 6 runs (114 to 127 atoms): 255 to 875 s each on 16 vCPUs (AMD EPYC, Intel Xeon).", "RPBE single point in VASP, after a rough start in RPBE, 6 runs (114 to 127 atoms): 202 to 672 s each on 16 vCPUs (AMD EPYC, Intel Xeon).", "HSE06-D3(BJ) single point in VASP, after a rough start in RPBE, 6 runs (114 to 127 atoms): 434 to 697 s each on 32 vCPUs (AMD EPYC, Intel Xeon).", "rev-vdW-DF2 single point of a molecule in VASP, after a rough start in RPBE, 2 runs (5 to 13 atoms): 40 to 92 s each on 8 vCPUs (AMD EPYC).", "RPBE single point of a molecule in VASP, after a rough start in RPBE, 2 runs (5 to 13 atoms): 22 to 66 s each on 8 vCPUs (AMD EPYC, Intel Xeon).", "HSE06-D3(BJ) single point of a molecule in VASP, after a rough start in RPBE, 2 runs (5 to 13 atoms): 33 to 95 s each on 8 vCPUs (AMD EPYC, Intel Xeon).", "r²SCAN+rVV10 force constants by finite differences in VASP, 5 runs (114 to 127 atoms): 2,705 to 16,730 s each on 32 vCPUs (AMD EPYC, Intel Xeon).", "r²SCAN+rVV10 force constants by finite differences in VASP, 2 runs (5 to 13 atoms): 860 to 6,270 s each on 8 vCPUs (AMD EPYC, Intel Xeon)."]}